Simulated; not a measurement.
{"step": "CH2CCH* → CHCCH* + H*", "face": "IrSi(011)", "about": "Part of a network of reactions for the thermal atomic layer deposition of IrSi on itself. The slab was cut from the crystal at rev-vdW-DF2's lattice (a = 5.556, b = 3.295, c = 6.265 Å), and is 7.4 Å thick, with its lowest 50% of atoms held and Si outermost. In rev-vdW-DF2 it had the lowest surface energy, by only 1 to 3%, of 38 endings of 9 low-index faces that aren't polar, each in its smallest cell, at chemical potentials midway between those of the film's equilibria with its two neighbouring solids. In rev-vdW-DF2's tests of this slab with Cl, CO and an adatom, a finer k-mesh than the energies' moved an energy of adsorption by up to 0.03 eV (1.6%), and more held layers by 0.07 eV (4.1%), where the percentages are of those energies' mean size.", "method": "Plane-wave PAW DFT in our DFT code. rev-vdW-DF2 made the structures and vibrations, from starts that learned potentials proposed, and r²SCAN+rVV10, optB88-vdW and RPBE are single points on those structures. optB88-vdW is close kin to rev-vdW-DF2, so their agreement shows little, and RPBE has no dispersion, so it binds large fragments too weakly. A star marks what is adsorbed. Each fragment is alone in its cell on a clean face, where a film that grows is crowded and rough. Energies are electronic, with no zero-point energy unless they say so. The slab is Ir48Si48, with its lowest 48 atoms held, in a cell of 1.57 nm² by 22.5 Å, with a dipole correction. Its k-mesh is 2×2 shifted for structures and 2×2 shifted for energies, which are extrapolated from a Gaussian smearing of 0.2 eV. Each energy had a search for lower electronic states. rev-vdW-DF2's also tested for a magnet, and the other methods have spin only where it found one. Wavenumbers are with the slab held still, so by the reduced mass the stretch of a bond to one of its atoms is too low, by up to about half where that atom is much the lighter. Reactants and products are each at their lowest found, and apart, from runs that aren't among those timed here. Atoms count as bonded within 1.22 times the sum of their covalent radii plus 0.1 Å, and hollows of different stacking aren't told apart.", "search": "The learned potential PET-MAD began 18 scans and 40 guesses with the bonds half made, and refined the lowest, which it also tried at 24 other places. Another learned potential climbed from 32 copies of the lowest tops. DFT tried 3 of the lowest paths, and a lower one may exist. Moves between sites and conformers are taken to be faster than the step. One calculator jumped between all these structures, which is the likely cause of any warning on its trajectory's energy.", "known_errors": ["Against 15 barriers of small molecules on Ru, Rh, Ir and NiAl, derived from measurements (three are those of functionals that match molecular beams, one of them RPBE), the mean absolute error was 0.41 eV (46% of the mean size) in rev-vdW-DF2, 0.50 (55%) in r²SCAN+rVV10, 0.35 (39%) in optB88-vdW and 0.16 (18%) in RPBE. On average rev-vdW-DF2 put the 7 from the gas 0.56 eV (77%) too low, the 5 splittings on the surface 0.29 eV (31%) too low and the 3 recombinations 0.28 eV (22%) too high. In rev-vdW-DF2, 29 differences between them of over 0.2 eV (0.87 on average) were 58% off, and 86% had the right sign. So rev-vdW-DF2 missed our pass mark (0.2 eV and 25%, with differences under 50% off and 85% right in sign). RPBE met it. Trends between faces are barely tested. No measured case had a halogen, a precursor or a large ligand, or was on Mo or a silicide.", "A random 162 steps were searched again on PET-MAD alone, about three times as hard and from another seed. In rev-vdW-DF2 its top was over 0.1 eV lower (about 14% of a typical barrier) in 24, and that much higher in 11. Only 10 of the lower ones were converged saddles that lead to the products, and those were at most 0.5 eV lower.", "As a test of the program alone, VASP made r²SCAN+rVV10 single points on the same structures for 1099 steps of smaller fragments without spin. Its barriers differed from our DFT code's by a mean 0.004 eV (0.6% of their mean size), and by at most 0.03."], "outcome": "The top is a saddle that was converged on DFT's forces, with a negative curvature along its mode. DFT relaxations from its two sides gave the structures before and after it. Those could stop at 0.05 eV/Å, so either may be a shelf and no true minimum.", "top_above_the_reactants_eV": {"rev-vdW-DF2": 1.21, "r²SCAN+rVV10": 1.45, "optB88-vdW": 1.13, "RPBE": 1.13, "range": "0.32 eV, 26% of their mean size (0.32 eV without RPBE)"}, "reaction_energy_eV": {"rev-vdW-DF2": 0.26, "r²SCAN+rVV10": 0.38, "optB88-vdW": 0.28, "RPBE": 0.3, "range": "0.12 eV, 39% of their mean size (0.12 eV without RPBE)", "signs": "agree"}, "rates": {"about": "By transition-state theory, at kT/h over the highest in free energy of the top and the two sides, with no tunnelling, diffusion or count of equivalent paths. Where two fragments meet, a constant is per site, and is to be multiplied by both coverages. The adsorbate's atoms vibrate harmonically on a rigid slab, with imaginary modes and those under 50 cm⁻¹ raised to that, which understates the entropy of what is loosely bound.", "°C": [200, 300, 400], "forward": {"rev-vdW-DF2_zero_point_change_to_the_top_eV": -0.16, "rev-vdW-DF2_prefactor_over_the_top_at_300_°C_per_s": "1.1e+13", "log10_rate_constant_per_s": {"rev-vdW-DF2": [1.8, 3.8, 5.3], "r²SCAN+rVV10": [-0.8, 1.7, 3.4], "optB88-vdW": [2.7, 4.6, 5.9], "RPBE": [2.7, 4.6, 5.9], "range": [3.5, 2.9, 2.5], "range_without_RPBE": [3.5, 2.9, 2.5]}}, "backward": {"rev-vdW-DF2_zero_point_change_to_the_top_eV": -0.03, "rev-vdW-DF2_prefactor_over_the_top_at_300_°C_per_s": "9.9e+12", "log10_rate_constant_per_s": {"rev-vdW-DF2": [3.1, 4.9, 6.1], "r²SCAN+rVV10": [1.8, 3.8, 5.2], "optB88-vdW": [4.2, 5.8, 6.9], "RPBE": [4.5, 6.0, 7.1], "range": [2.7, 2.2, 1.9], "range_without_RPBE": [2.4, 2.0, 1.7]}}}, "in_rev-vdW-DF2": {"apart": {"CH2CCH*": "C to 1 Ir and 1 Si (×2); C to 1 Ir", "CHCCH*": "C to 1 Ir and 1 Si (×2); C to 2 Ir", "H*": "H to 1 Ir"}, "along_the_path": {"before": {"eV_against_the_top_on_the_structures_mesh": -1.03, "parting_C4–H6_Å": 1.1, "bonded": "C to 1 Si (×2); C to 1 Ir and 2 Si"}, "top": {"eV_against_the_top_on_the_structures_mesh": 0.0, "parting_C4–H6_Å": 1.72, "bonded": "C to 1 Si; C to 1 Ir; C to 1 Ir and 1 Si; H to 1 Ir"}, "after": {"eV_against_the_top_on_the_structures_mesh": -0.36, "parting_C4–H6_Å": 2.75, "bonded": "C to 1 Si; C to 1 Ir; C to 1 Ir and 1 Si; H to 2 Ir"}}, "at_the_top": {"bonds_to_the_slab_Å": {"C1–Si(s)": [1.86], "C3–Ir(s)": [2.07], "C4–Si(s)": [1.91], "C4–Ir(s)": [2.37], "H6–Ir(s)": [1.66]}, "own_bonds_Å": {"C1–H2": 1.09, "C1–C3": 1.37, "C3–C4": 1.45, "C4–H5": 1.1}, "bader_charge_e": -1.49, "bader_charges_e": {"C1": -0.72, "H2": 0.04, "C3": -0.18, "C4": -0.69, "H5": 0.07, "H6": -0.02}, "work_function_eV": {"clean": 4.95, "with_it": 4.79}, "d_band_centre_of_the_bonded_atoms_when_clean_eV": -2.11, "largest_move_of_a_slab_atom_Å": 0.28, "wavenumbers_cm-1": "754i 201 266 348 461 487 555 588 654 693 852 999 1034 1107 1390 1919 3018 3043", "structure_Å": "C1 0.00 0.00 1.75; H2 0.09 -0.19 2.83; C3 0.42 1.13 1.11; C4 1.44 2.13 1.41; H5 1.67 2.46 2.43; H6 0.79 3.66 0.95; Si(s) -0.04 -1.10 0.25; Ir(s) 0.25 1.08 -0.96; Ir(s) 1.80 3.65 -0.37; Si(s) 2.70 1.36 0.20"}}, "run_times": ["a search for a fragment's poses with the learned potential PET-MAD (102 atoms): 347 s on 16 vCPUs (Intel Xeon).", "a search for a step's saddles with the learned potential PET-MAD (102 atoms): 1,058 s on 16 vCPUs (AMD EPYC).", "rev-vdW-DF2 search for a saddle and its ends in our DFT code, with the learned potential PET-MAD choosing the steps, 2 runs (102 atoms): 618 to 660 s each on 16 vCPUs (AMD EPYC).", "rev-vdW-DF2 relaxation of a slab in our DFT code (96 atoms): 55 s on 16 vCPUs (AMD EPYC).", "rev-vdW-DF2 single point on a slab in our DFT code, with a search for lower electronic states, 3 runs (96 to 102 atoms): 24 to 560 s each on 16 vCPUs (AMD EPYC, Intel Xeon).", "r²SCAN+rVV10 single point on a slab in our DFT code, with a search for lower electronic states, 2 runs (96 to 102 atoms): 120 to 126 s each on 16 vCPUs (AMD EPYC).", "optB88-vdW single point on a slab in our DFT code, with a search for lower electronic states, 2 runs (96 to 102 atoms): 24 to 50 s each on 16 vCPUs (AMD EPYC).", "RPBE single point on a slab in our DFT code, with a search for lower electronic states, 2 runs (96 to 102 atoms): 22 to 35 s each on 16 vCPUs (AMD EPYC).", "searches for saddles and their ends with a learned potential, and not DFT (102 atoms): 31 s on one shared H100.", "rev-vdW-DF2 force constants of an adsorbate by finite differences in our DFT code (102 atoms): 1,442 s on 16 vCPUs (Intel Xeon)."]}